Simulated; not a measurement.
{"formula": "K2Mg(SO4)2·6H2O", "space_group": "P2_1/c", "property": "lattice thermal conductivity", "of": {"temperature_K": 600}, "method": {"name": "the phonons' Boltzmann equation with three-phonon, four-phonon and isotope scattering, and wave-like tunnelling between branches, on forces from r²SCAN", "program": "The DFT code, phono3py 4.13 and FourPhonon 1.3, with our own scripts for the force constants", "known_error": "In our tests near 300 K, some in PBEsol, crystals that were too anharmonic for this method or had imaginary modes came out at 0.3 to 4 times the measured value."}, "notes": ["An element's sites are numbered in the order in which the structure lists them.", "Wavevectors q are in the reciprocal axes of the conventional cell.", "The remaining notes are on the crystal's structure and ground state.", "The gap in r²SCAN is typically 20 to 30% too narrow, by our tests."], "caution": "Some of these results are doubtful; see the notes after them.", "values": {"conductivity_W_per_m_K": null}, "structure": {"cell": {"a": 6.131, "b": 12.131, "c": 9.009, "beta": 104.36}, "sites": [["K", "4e", 0.3408, 0.1582, 0.6329], ["Mg", "2a", 0, 0, 0], ["H", "4e", 0.0048, 0.6914, 0.6426], ["H", "4e", 0.0751, 0.6014, 0.7694], ["H", "4e", 0.0906, 0.1235, 0.2519], ["H", "4e", 0.3217, 0.0859, 0.2218], ["H", "4e", 0.3362, 0.6453, 0.5261], ["H", "4e", 0.342, 0.5605, 0.3959], ["S", "4e", 0.2791, 0.6337, 0.088], ["O", "4e", 0.0289, 0.1157, 0.8314], ["O", "4e", 0.0554, 0.6708, 0.1058], ["O", "4e", 0.1676, 0.1086, 0.1711], ["O", "4e", 0.2536, 0.5757, 0.9407], ["O", "4e", 0.296, 0.5694, 0.4918], ["O", "4e", 0.3841, 0.5573, 0.2146], ["O", "4e", 0.4305, 0.7303, 0.0951]], "relaxed_in": "r²SCAN", "starting_structure": "a measured one from the Crystallography Open Database"}, "ground_state": {"method": "r²SCAN", "program": "dft", "energy_above_hull_meV_per_atom": 0, "magnetic_order": "none"}, "notes_on_the_results": {"notes": ["The conductivity isn't settled, since at 600 K the calculated widths of its phonons are on average 43.7% of their frequencies, counting none as over 100%, and we trust this perturbation theory only up to 8%. Without four-phonon scattering, whose calculated rates are unsure once they are so high, the mean width would be 10.5%. The fitted force constants give no imaginary phonon.", "The solution itself came to 1.87 W/(m K), as a mean over directions. That and the figures below may be far off, and count as no values. In our tests, crystals that were too anharmonic mostly came out at 0.4 to 0.9 times their measured conductivities, but CuI at 4 times. The force constants were fitted to the forces in 70 randomly displaced supercells, with Born charges found by perturbation theory with r²SCAN.", "By direction, the solution came to 1.67 W/(m K) along a, 1.88 along b and 2.09 along c, and its principal values are 1.62, 1.88 and 2.09. The lowest lies 4° from the normal to b and c.", "The heat capacity is 2.86 MJ/(m³ K). In displacements as large as classical thermal motion's, the cubic forces are 24% of the harmonic ones. The strongest bonds set that figure, which says little of a loosely held atom. Over all the modes, most of which carry little heat, the phonons' widths are on average 43.7% of their frequencies, and would be 10.5% without four-phonon scattering. Four-phonon collisions make 52% of the scattering of those that carry the heat.", "Half of the heat is carried by phonons below 43 cm⁻¹, and nine tenths below 385, in a spectrum that reaches 3523 and whose widest gap runs from 1686 to 3297. Half is carried by free paths of over 0.42 nm, in modes that hold 0.70% of the heat capacity. Half is carried by phonons that are faster than 1.7 km/s, and half by those that live longer than 0.27 ps. These medians follow whichever modes still carry the heat, so more scattering can raise them.", "By frequency, in steps of 200 cm⁻¹ from zero, the shares of the heat are 81, 10, 3, 1, 0 and 5%. By branch, counted from the lowest at each wavevector, the first 6 carry 19, 20, 11, 4, 1 and 1%, and the other 180 together 44%.", "These are the 8 modes with the largest shares of the heat on this mesh of 45 wavevectors, each with its number of equivalent wavevectors, its frequency, speed and lifetime, and their joint share: branch 1 at q = (0, 1/3, 0), ×2, 18 cm⁻¹, 2.0 km/s, 3.6 ps, 11.8%; branch 2 at q = (1/5, 0, 0), ×2, 31 cm⁻¹, 2.8 km/s, 1.1 ps, 8.9%; branch 3 at q = (0, 0, 1/3), ×2, 39 cm⁻¹, 2.5 km/s, 0.95 ps, 7.2%; branch 2 at q = (1/5, 1/3, 0), ×4, 38 cm⁻¹, 2.4 km/s, 0.69 ps, 6.7%; branch 4 at q = (0, 1/3, 0), ×2, 36 cm⁻¹, 1.7 km/s, 1.6 ps, 2.6%; branch 1 at q = (1/5, 1/3, 0), ×4, 30 cm⁻¹, 1.9 km/s, 0.40 ps, 2.5%; branch 2 at q = (1/5, 0, −1/3), ×2, 35 cm⁻¹, 2.1 km/s, 0.33 ps, 1.6%; branch 3 at q = (1/5, 1/3, −1/3), ×4, 44 cm⁻¹, 1.6 km/s, 0.35 ps, 1.5%. The modes nearest Γ also stand for the longer waves that the mesh misses, so their shares, and those of the lowest frequencies, depend on the mesh. The four-phonon rates are sampled at random, so the lifetime and share of a mode that is scattered mostly that way can be far off.", "It would be 8% higher without four-phonon scattering, the same with one isotope of each element, and the same by relaxation times, which treat every collision as resisting the flow. Tunnelling between modes gives 97% of it, or 1.8 W/(m K), which is left out of the shares of the heat above. In grains of 100 nm, whose walls scatter every phonon, it is 1.87 W/(m K), or 100% as much. That includes 1.8 W/(m K) of tunnelling, which was calculated again with the walls' scattering added to the modes' widths. Of the heat in those grains, tunnelling aside, half is carried below 43 cm⁻¹ and nine tenths below 387, and the lowest three branches carry 49%. With tunnelling, the conductivity within such a grain is 1.67 W/(m K) along a, 1.88 along b and 2.09 along c. Tunnelling isn't calculated again for the mean values without four-phonon scattering and with one isotope of each element, but is held at 1.8 W/(m K).", "By the fitted force constants, the lowest optical mode at Γ is 46 cm⁻¹, moving the atoms mostly along a, with 61% of its kinetic energy on O (12% on O4 and 10% on O3), 16% on S and 14% on K; and the lowest mode of the waves that double the cell, at q = (0, 1/2, 0), is 27 cm⁻¹, moving the atoms mostly along a, with 56% of its kinetic energy on O, 20% on K and 16% on S. Under 40 cm⁻¹ the fit can be off by tens of cm⁻¹, and can hide a weak instability. A mode can be low because its atoms are heavy, so these shares needn't show which atom is held most loosely.", "At 600 K its phonons are strongly damped. Heat then also shifts their frequencies, which is left out, and can change the value by a third or more. The widths and the four-phonon share may be too high, and the conductivity too low, since the crystal has stiff bonds, with phonons up to 3523 cm⁻¹, and where such bonds swing, as in a molecular ion, this method can overstate four-phonon scattering. Hydrogen's zero-point motion is large, and its effect on the force constants is left out. In our test, r²SCAN gave LiH 1.5 times its measured conductivity, and NaH 3 times a pressed pellet's.", "A separate calculation of its harmonic spectrum, by frozen waves, found no imaginary mode at its own wavevectors."]}, "run_times": {"this_property": ["Drawing of randomly displaced supercells: 13 s on 4 vCPUs (AMD EPYC).", "r²SCAN single point, 74 runs: from 7 s (186 atoms, 1 k-point) to 77 s (310 atoms, 4 k-points) on 16 vCPUs, summing to 31 min.", "r²SCAN DFPT permittivity and Born charges with their ground state (62 atoms, 20 k-points, further k-points of its own for the field's response): 39 s on 16 vCPUs (Intel Xeon).", "phono3py and FourPhonon, phonon Boltzmann transport with three-phonon scattering and randomly sampled four-phonon processes, after a fit of force constants to given forces (62 atoms, 45 three-phonon q-points): 28 min on 32 vCPUs (AMD EPYC).", "Together these used 23 vCPU-hours."]}}